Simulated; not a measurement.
{"formula": "PN4H8Cl", "space_group": "Pbcn", "property": "Bader charges", "method": {"name": "r²SCAN+rVV10, with Bader's analysis of the density", "program": "our DFT code", "known_error": "In our tests on over 100 crystals, our DFT code's and VASP's mean charges of an element differed by 0.01 e in the median, and by about 0.3 e at most, in perchlorates, where our DFT code's match a calculation with all the electrons."}, "notes": ["A Bader charge is not an oxidation state: in a salt it's usually smaller, and in an alloy it also counts how the atoms share the space.", "Our own script averages the atoms' charges, and gives any maximum of the density on a bond between two like atoms of a non-metal or metalloid to those atoms.", "The remaining notes are on the crystal's structure and ground state.", "In a crystal of molecules, the gap in r²SCAN+rVV10 was typically 35 to 45% narrower than by G₀W₀ in our tests."], "caution": "The crystal's structure or ground state is in some doubt; see the notes after the results.", "structure": {"cell": {"a": 4.404, "b": 16.192, "c": 7.668}, "sites": [["P", "4c", 0, 0.128, 0.25], ["N", "8d", 0.1572, 0.1916, 0.1124], ["N", "8d", 0.1763, 0.0652, 0.3785], ["H", "8d", 0.2273, 0.2479, 0.1529], ["H", "8d", 0.2623, 0.1693, 0.0042], ["H", "8d", 0.2525, 0.0098, 0.3349], ["H", "8d", 0.2595, 0.084, 0.4955], ["Cl", "4c", 0, 0.3851, 0.25]], "relaxed_in": "r²SCAN+rVV10", "starting_structure": "a measured one from the Crystallography Open Database"}, "values": {"mean_charges_e": {"P": 3.68, "N": -1.66, "H": 0.47, "Cl": -0.77}, "mean_basin_volumes_Å3": {"P": 3.6, "N": 18.2, "H": 3.3, "Cl": 34.1}}, "ground_state": {"method": "r²SCAN+rVV10", "program": "our DFT code", "energy_above_hull_meV_per_atom": 17, "magnetic_order": "none"}, "notes_on_the_results": {"notes": ["The remaining notes are on the crystal's structure and ground state.", "Its volume ends 5% smaller and its cell's a ends 6% shorter than in the measured structure from which it began. The calculation leaves out thermal and zero-point expansion."]}, "run_times": {"this_property": ["Our DFT code, r²SCAN+rVV10 single point with Bader charges (56 atoms, 80 k-points): 28 s on 16 vCPUs (AMD EPYC)."]}}